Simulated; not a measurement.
{"formula": "MnGeOSe", "space_group": "P4/nmm", "property": "lattice thermal conductivity", "of": {"temperature_K": 300}, "method": {"name": "harmonic phonons by finite displacements in r²SCAN+rVV10", "program": "Our DFT code for the forces and phonopy 4.13 for the interpolation, with our own scripts for the force constants and sums", "known_error": "In our tests of r²SCAN, 11 of 136 crystals with a measured structure had an imaginary mode, and in 7 crystals whose lowest mode was at 20i to 73i cm⁻¹, VASP's lay within 9 cm⁻¹ of it."}, "notes": ["Its magnetic state has less symmetry than its space group, as has any distortion that comes with it, which can split modes, and where it makes two kinds of one named point, the softer is listed.", "The remaining notes are on the crystal's structure and ground state.", "Without a U, the gap in r²SCAN+rVV10 of a compound with moments on an open d shell can be several times too narrow.", "r²SCAN+rVV10 can choose the wrong magnetic order, or give one to a crystal that really has none."], "caution": "Some of these results are doubtful; see the notes after them.", "values": {"conductivity_W_per_m_K": null}, "structure": {"origin_choice": 2, "cell": {"a": 5.068, "c": 6.563}, "sites": [["Mn", "2c", 0.25, 0.25, 0.1238], ["Ge", "2c", 0.25, 0.25, 0.6788], ["O", "2c", 0.25, 0.25, 0.4208], ["Se", "2a", 0.75, 0.25, 0]], "relaxed_in": "r²SCAN+rVV10", "starting_structure": "a calculated one from the Open Quantum Materials Database"}, "ground_state": {"method": "r²SCAN+rVV10", "program": "our DFT code", "energy_above_hull_meV_per_atom": 444, "magnetic_order": "antiferromagnetic"}, "notes_on_the_results": {"notes": ["No conductivity was calculated, since the Boltzmann equation needs every phonon to be real.", "There are imaginary modes at 6 of the 6 wavevectors that were calculated. The lowest calculated mode is 114i cm⁻¹ at M. It has 57% of its kinetic energy on O and 41% on Se. O moves furthest. So the crystal would distort at 0 K, unless zero-point motion prevents it. Heat can make such a structure stable, which harmonic phonons can't show.", "The remaining notes are on the crystal's structure and ground state.", "Another structure of this formula, one from OQMD in space group Pca2_1, lies 267 meV per atom below the crystal.", "In its magnetic order, a distortion strains the crystal by up to 0.2%, which is averaged out in the structure that is given."]}, "run_times": {"this_property": ["Our DFT code, r²SCAN+rVV10 single point, 35 runs (spin-polarised): from 16 s (16 atoms, 144 k-points) to 73 s (32 atoms, 72 k-points) on 16 vCPUs, summing to 29 min.", "Our DFT code, PBEsol+U single point, 3 runs (16 atoms, spin-polarised): from 12 s (36 k-points) to 27 s (128 k-points) on 4 vCPUs (AMD EPYC), summing to 64 s.", "Our DFT code, PBEsol+U relaxation (16 atoms, 54 k-points, spin-polarised, 6 steps): 13 s on 16 vCPUs (AMD EPYC).", "Our DFT code, PBEsol+U single point with band energies, 2 runs (16 atoms, 120 k-points, spin-polarised): 14 s (bands at 34 k-points) and 24 s (bands at 95 k-points) on 16 vCPUs (AMD EPYC).", "Our DFT code, PBEsol+U single point with band energies (16 atoms, 120 k-points, bands at 7 k-points, spin-polarised): 28 s on 4 vCPUs (AMD EPYC).", "Our DFT code, PBEsol+U DFPT permittivity and Born charges with their ground state (16 atoms, 72 k-points, 1,200-point k-mesh for the field's response in a reduced basis, spin-polarised): 12 min on 32 vCPUs (AMD EPYC).", "phonopy, phonon spectrum and thermal properties from given force constants (8 atoms): 2 s on 4 vCPUs (AMD EPYC).", "phonopy, phonon density of states from given force constants (8 atoms): 1 s on 4 vCPUs (AMD EPYC).", "Together these used 15 vCPU-hours."]}}